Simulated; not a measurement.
{"formula": "Ba2FeInO5", "space_group": "Imma", "property": "magnetic ground state among collinear orders", "method": {"name": "r²SCAN+U (U = 2.5 eV on Fe)", "program": "dft", "known_error": "On oxides and halides with a U in our tests, it told rightly whether a magnet has a net moment or is an antiferromagnet in 158 of 184, missed measured ordered moments by 0.3 μB on average, and gave an order to 10 of 11 that really have none. Its competing phases and elements may have used one too. Put on one zero, their energies agreed within 0.13 meV per atom in nine of ten, but about one magnetic run in fifty ended in another state."}, "notes": ["The moments are spins alone, and a site's is that within a sphere whose radius is about 0.4 of its atom's shortest bond.", "A label such as O3 counts that element's sites, in the structure's order.", "In our tests on oxides, the gap in r²SCAN with a U missed measured ones by 0.5 eV on average, and was about as often too wide as too narrow."], "caution": "Some of these results are doubtful; see the notes after them.", "structure": {"cell": {"a": 5.956, "b": 15.681, "c": 6.125}, "sites": [["Ba", "8h", 0, 0.1183, 0.5043], ["Fe", "4e", 0, 0.25, 0.0613], ["In", "4a", 0, 0, 0], ["O", "4c", 0.25, 0.25, 0.25], ["O", "8g", 0.25, 0.0124, 0.25], ["O", "8h", 0, 0.1436, 0.9293]], "relaxed_in": "r²SCAN+U (U = 2.5 eV on Fe)", "starting_structure": "a guess, made by putting other elements into another crystal's structure, and relaxing or resizing it with learned potentials"}, "values": {"magnetic_order": "antiferromagnetic", "kind_of_order_is_decided_in_this_method": true, "net_moment_μB_per_formula_unit": 0.0, "site_moments_μB": {"Fe": [3.65, -3.65], "O3": [0.17, -0.17]}, "list_of_orders": [{"order": "the ground state's order (spins opposed in all of the Fe–Fe pairs at 3.80 Å, all at 4.83 Å and none at 7.86 Å)", "energy_meV_per_magnetic_atom": -186}, {"order": "spins opposed in all of the Fe–Fe pairs at 3.80 Å, all at 4.83 Å and all at 7.86 Å", "energy_meV_per_magnetic_atom": -185}, {"order": "spins opposed in all of the Fe–Fe pairs at 3.80 Å, none at 4.83 Å and half at 7.86 Å", "energy_meV_per_magnetic_atom": -185}, {"order": "spins opposed in half of the Fe–Fe pairs at 3.80 Å, half at 4.83 Å and none at 7.86 Å", "energy_meV_per_magnetic_atom": -96}, {"order": "parallel spins", "energy_meV_per_magnetic_atom": 0}]}, "ground_state": {"method": "r²SCAN+U", "program": "dft", "energy_above_hull_meV_per_atom": 0}, "notes_on_the_results": {"notes": ["By their coarse meshes of k-points, the list's energies can be several meV off.", "The crystal's relaxation began in space group Ima2 with 18 atoms in the primitive cell, and ended within 0.03 Å of the higher symmetry of space group Imma.", "Spins are opposed in all of the Fe–Fe pairs at 3.77 Å and in all at 4.84 Å. The spins form alternating (100) layers, 3.0 Å apart. The pairs that O bridges at over 140° are Fe–O–Fe at 3.77 Å (180°), all opposed.", "This is the lowest state found from ten collinear starts. The list's distances and energies, per Fe, are from rougher runs with fewer k-points, on the structure relaxed from parallel spins. With the two compared states relaxed and with the full k-points, this state lies 191 meV per Fe below parallel spins. The list leaves out further states, from −96 up."]}}